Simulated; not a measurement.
{"formula": "K2CuIn3Se6", "space_group": "C2/c", "property": "relaxed structure and ground state", "method": {"name": "r²SCAN", "program": "VASP 6.6.1", "in_general": "The crystal is relaxed with density functional theory in VASP, a plane-wave PAW code, using r²SCAN, a meta-GGA functional, with spin. DFT starts from a learned potential's guess (PET-MAD or PET-OMat) where that lies near the starting structure, and from the starting structure too where the guess goes far. A few collinear magnetic orders are tried wherever a moment survives, and the relaxation keeps the starting symmetry unless such an order lowers it. All this is at 0 K, for perfectly ordered crystals, without zero-point energy, spin–orbit coupling, a Hubbard U or long-range dispersion forces. VASP gives the energies, forces and stresses, and our own optimiser moves the atoms and the cell, with the stress corrected for the finite cutoff."}, "structure": {"cell": {"a": 11.545, "b": 11.557, "c": 21.388, "beta": 97.85}, "sites": [["K", "8f", 0.068, 0.1735, 0.0832], ["K", "8f", 0.1524, 0.4525, 0.4168], ["Cu", "8f", 0.2501, 0.1871, 0.75], ["In", "4e", 0, 0.061, 0.25], ["In", "4e", 0, 0.5647, 0.25], ["In", "8f", 0.0343, 0.1871, 0.885], ["In", "8f", 0.2159, 0.4369, 0.6148], ["Se", "8f", 0.0626, 0.3209, 0.5398], ["Se", "8f", 0.1045, 0.4227, 0.1801], ["Se", "8f", 0.1239, 0.0602, 0.6805], ["Se", "8f", 0.1397, 0.2034, 0.3198], ["Se", "8f", 0.1593, 0.3141, 0.8195], ["Se", "8f", 0.169, 0.0531, 0.9602]], "relaxed_in": "r²SCAN", "starting_structure": "a measured one from the Crystallography Open Database", "before_relaxation": {"space_group": "C2/c", "cell": {"a": 11.445, "b": 11.495, "c": 21.263, "beta": 97.68}, "sites": [["K", "8f", 0.0791, 0.1844, 0.0826], ["K", "8f", 0.1632, 0.4406, 0.4174], ["Cu", "8f", 0.2488, 0.1874, 0.75], ["In", "4e", 0, 0.061, 0.25], ["In", "4e", 0, 0.5635, 0.25], ["In", "8f", 0.0342, 0.1876, 0.8851], ["In", "8f", 0.2164, 0.4371, 0.6147], ["Se", "8f", 0.0756, 0.309, 0.5404], ["Se", "8f", 0.1019, 0.4243, 0.1793], ["Se", "8f", 0.1211, 0.058, 0.6795], ["Se", "8f", 0.137, 0.2011, 0.3208], ["Se", "8f", 0.1568, 0.3178, 0.8204], ["Se", "8f", 0.1812, 0.0665, 0.9599]]}}, "values": {"volume_Å3_per_atom": 29.45, "density_g_per_cm3": 4.51, "formation_energy_eV_per_atom": -0.931, "cohesive_energy_eV_per_atom": 3.26, "band_gap_eV": 1.1, "least_direct_gap_eV": 1.1, "magnetic_order": "none"}, "measured": ["Measured at an unlisted temperature: a = 11.445 Å, b = 11.495 Å, c = 21.263 Å and β = 97.68° (Ma et al., Inorganic Chemistry, 2003; COD 4313155). The relaxed volume is 2.0% larger. In the measured cell, the relaxed fractional coordinates put every atom within 0.21 Å of its measured place."], "notes_on_the_results": {"notes": ["Relaxed K₂CuIn₃Se₆: space group C2/c, 48 atoms in the primitive cell, 29.45 Å³ per atom, 4.51 g/cm³", "Neighbours: K1 and K2 have 7 Se at 3.32 to 3.81 Å [1 more Se at 4.56 to 4.57 Å]. Cu has 4 Se (2 at 2.43 and 2 at 2.44 Å) [CuSe₄ tetrahedron, angles 105 to 118°]. In1, In2, In3 and In4 have 4 Se at 2.59 to 2.62 Å [InSe₄ tetrahedron, angles 102 to 115°]. Se1 and Se6 have 2 In at 2.59 Å (104° apart) and 3 K (2 at 3.32 and 1 at 3.81 Å). Se2, Se3, Se4 and Se5 have 1 Cu at 2.43 to 2.44 Å, 2 In at 2.59 to 2.62 Å and 2 K at 3.40 to 3.54 Å. The shortest K–In distance is 3.97 Å.", "Formation energy: −0.931 eV per atom, from bcc K (space group Im-3m), fcc Cu (space group Fm-3m), tetragonal In (space group I4/mmm) and trigonal Se (space group P3_121).", "Magnetism: no moments survive from a start with parallel spins.", "Band gap (r²SCAN): 1.10 eV, direct, at Γ."]}, "run_times": {"this_calculation": ["The learned potential PET-MAD, first guess at the structure, which DFT may not use (48 atoms): 8 s on 4 vCPUs (AMD EPYC).", "VASP, r²SCAN single point, 2 runs (48 atoms): 22 min (9 k-points, spin-polarised, light settings) and 55 min (16 k-points) on 16 vCPUs (Intel Xeon).", "The learned potential PET-OMat, finite-difference Hessian to precondition DFT's relaxation (48 atoms): 15 s on 4 vCPUs (AMD EPYC).", "VASP, r²SCAN relaxation (48 atoms, 9 k-points, 14 steps): 3.4 h on 16 vCPUs (Intel Xeon).", "VASP, r²SCAN single point with band energies (48 atoms, 9 k-points, bands at 45 k-points): 3.4 h on 16 vCPUs (Intel Xeon).", "Together these used 129 vCPU-hours."]}}